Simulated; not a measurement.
{"formula": "RbLiScF5", "space_group": "C2/c", "property": "spin–orbit splittings at the band edges", "method": {"name": "r²SCAN with spin–orbit coupling", "program": "dft", "known_error": "In our tests on 11 semiconductors with no atom heavier than tellurium, r²SCAN's split-off energies were typically 5% under the measured ones (in Carrier and Wei, arXiv:cond-mat/0403409), while its gaps are usually too narrow, and its spin splittings have had only one test against measurement (Sakano et al., arXiv:1205.3005)."}, "notes": ["The bands, and so the gap, were made self-consistent with spin–orbit coupling, with no atom moved.", "The crystal has an inversion, which with time reversal keeps every level twofold, so no band's spins are split.", "Coordinates of k are in the reciprocal axes of the conventional cell.", "The remaining notes are on the crystal's structure and ground state.", "The gap of a halide in r²SCAN is typically 25 to 35% too narrow, by our tests."], "structure": {"cell": {"a": 7.265, "b": 9.738, "c": 7.812, "beta": 113.94}, "sites": [["Rb", "4e", 0, 0.3359, 0.25], ["Li", "4e", 0, 0.6908, 0.25], ["Sc", "4a", 0, 0, 0], ["F", "4e", 0, 0.0562, 0.25], ["F", "8f", 0.0855, 0.1911, 0.6007], ["F", "8f", 0.2135, 0.431, 0.9026]], "relaxed_in": "r²SCAN", "starting_structure": "a calculated one from the Alexandria database"}, "values": {"r²SCAN_gap_without_the_coupling_eV": 7.29, "r²SCAN_gap_with_the_coupling_eV": 7.29, "valence_top_at": "Γ", "conduction_bottom_at": "zone-boundary point k = (0.5, 0.5, 0)", "valence_spin_splitting_meV": 0, "valence_spin_splitting_coefficient_α_eV_Å": 0, "conduction_spin_splitting_meV": 0, "conduction_spin_splitting_coefficient_α_eV_Å": 0}, "ground_state": {"method": "r²SCAN", "program": "dft", "energy_above_hull_meV_per_atom": 28, "magnetic_order": "none"}, "notes_on_the_results": {"notes": ["Without the coupling, neither edge is a threefold level that lies clear of the other bands, so no split-off energy is given."]}, "run_times": {"this_property": ["r²SCAN+SOC single point with band energies (16 atoms, 45 k-points, with a search for the band edges over many further k-points): 10 s on 16 vCPUs (AMD EPYC)."]}}